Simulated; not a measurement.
{"formula": "Sr2SnO4", "space_group": "Cmce", "property": "point defect", "of": {"defect": "interstitial Sn"}, "method": {"name": "DD-RSH-CAM supercell at one k-point, with the atoms held where r²SCAN left them after a search in PBEsol, and corrected for its size", "program": "VASP 6.6.1, with our DFT code for the band gap and the permittivities, and pydefect 0.10.1 for the correction", "known_error": "This sort of defect wasn't checked systematically, but donors' levels deeper than 0.1 eV were 0.4 eV from measured ones on average, and anion vacancies' 0.2 eV."}, "notes": ["Charges from +4 to 0 were calculated, in a supercell of 84 atoms whose images lie 11.6 Å apart. There, at one mean-value k-point, away from Γ, VASP relaxed 19 defect structures with PBEsol, and then, with r²SCAN, the best at each charge that the defect held. A relaxation stops, often at its first step in the second functional, once it is predicted to gain under 4 meV more in the first or 8 meV in the second, and that gain is counted. One that runs out of steps may have up to 50 meV left. The size correction (after Kumagai and Oba) uses a static permittivity of 11 to 28 by axis.", "In our tests on nine oxides of Zn, Cd or main-group metals, DD-RSH-CAM's gap was always wider than the measured one, by 0.7 eV on average. So this gap may be too wide, and levels may lie nearer one edge or both than is given.", "The remaining notes are on the crystal's structure and ground state.", "The gap in r²SCAN is typically 20 to 30% too narrow, by our tests."], "caution": "Some of these results are doubtful; see the notes after them.", "values": {"host_band_gap_eV": 6.14, "stable_charges": [4, 2, 0], "further_charges_may_be_stable": true, "transition_levels": [{"charges": "+4/+2", "above_valence_band_eV": 3.54, "below_conduction_band_eV": 2.6}, {"charges": "+2/0", "above_valence_band_eV": 4.53, "below_conduction_band_eV": 1.61}]}, "structure": {"cell": {"a": 5.719, "b": 12.534, "c": 5.806}, "sites": [["Sr", "8f", 0, 0.1469, 0.4873], ["Sn", "4a", 0, 0, 0], ["O", "8e", 0.25, 0.4834, 0.25], ["O", "8f", 0, 0.1628, 0.0466]], "relaxed_in": "r²SCAN", "starting_structure": "a calculated one from the Materials Project"}, "ground_state": {"method": "r²SCAN", "program": "our DFT code", "energy_above_hull_meV_per_atom": 0, "magnetic_order": "none"}, "notes_on_the_results": {"notes": ["VASP then ran DD-RSH-CAM on five of the defect's structures and on the perfect cell, with the atoms held. Those are the states that were stable in r²SCAN or might become so, and the hybrid hasn't tested any other charge. The valence-band top is the perfect cell's highest level, moved by r²SCAN's step from its k-point to the true top, and the gap of 6.1 eV is DD-RSH-CAM's by our DFT code. These values leave out spin–orbit coupling, which hardly changes the ground state's gap. DD-RSH-CAM's share of exact exchange falls from 100% at short range to 28% at long range, which is the inverse of the crystal's electronic permittivity, and is half way between at 0.3 Å.", "As the Fermi level rises through the gap, the defect's charge goes from +4 to +2, then 0. (+4/+2) lies 3.54 eV above the valence-band top and 2.60 eV below the conduction-band bottom. It takes more than one electron at once (negative U), and there the charge +3 lies 0.55 eV higher. (+2/0) lies 4.53 eV above the valence-band top and 1.61 eV below the conduction-band bottom. It takes more than one electron at once (negative U), and there the charge +1 lies 1.17 eV higher. No negative state was found to be stable in the gap.", "Counting from the valence-band top, the study from r²SCAN's energies, in HSE06's gap of 4.6 eV, has (+4/+2) at 2.40 eV; (+2/0) at 3.60 eV. That puts (+4/+2) 2.21 eV and (+2/0) 1.00 eV below HSE06's conduction-band bottom.", "At a charge of +2, it has 5 O at 2.17 to 2.65 Å, and one Sr atom has moved 2.1 Å away from it. At a charge of 0, it has 2 O at 2.00 to 2.17 Å, and 2 O atoms have moved 1.1 to 1.4 Å away from it. At a charge of +4, it has 5 O at 2.00 to 2.12 Å, and 3 Sr atoms have moved 0.5 to 0.7 Å away from it.", "At a charge of +4, DD-RSH-CAM leaves a force of 0.7 eV/Å, net of any in the perfect cell, on an atom, so that state might gain up to some tenths of an eV by relaxing.", "No run was made at a negative charge, since the search stops where PBEsol shows no level of the defect's own for more electrons, so such a state isn't ruled out.", "Only its likeliest places were calculated, so a lower one may have been missed. At a charge of +2 it has pushed one Sr so far that it may have taken that atom's site, and left that atom as the interstitial. The two may then cost less apart. Only the nearest neighbours are listed, so longer bonds may be left out.", "Another form of this crystal is 1 meV per atom lower, so this one may be unstable to a distortion that this supercell can't hold."]}, "run_times": {"this_property": ["Our DFT code, r²SCAN DFPT permittivity and Born charges with their ground state (14 atoms, 48 k-points, further k-points of its own for the field's response): 14 s on 16 vCPUs (AMD EPYC).", "Our DFT code, RPA@r²SCAN dielectric matrix at one q-point with its ground state (14 atoms, 4 k-points, 868 empty bands, 150 eV screening cutoff): 17 s on 16 vCPUs (AMD EPYC).", "Our DFT code, DD-RSH-CAM single point (14 atoms, 36 k-points): 32 s on 16 vCPUs (AMD EPYC).", "Our DFT code, DD-RSH-CAM's screened stand-in single point with band energies (14 atoms, 36 k-points, bands at 1 k-point): 29 s on 16 vCPUs (AMD EPYC).", "Our DFT code, r²SCAN single point (14 atoms, 48 k-points): 7 s on 4 vCPUs (AMD EPYC).", "Our DFT code, HSE06 single point with band energies (14 atoms, 36 k-points, bands at 1 k-point): 25 s on 16 vCPUs (AMD EPYC).", "Our DFT code, r²SCAN single point with band energies (14 atoms, 90 k-points, bands at 4 k-points): 12 s on 4 vCPUs (AMD EPYC).", "Our DFT code, r²SCAN DFPT Γ-point phonons, permittivity and Born charges with their ground state (14 atoms, 48 k-points, further k-points of its own for the field's response): 28 s on 16 vCPUs (AMD EPYC).", "pydefect, finite-size charge corrections, 22 runs: 2 to 3 s each on 4 vCPUs, summing to 53 s.", "Its runs, timed or not, include those on the perfect crystal, and the semilocal search for the defect's structures."]}}